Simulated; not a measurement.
{"formula": "HfZr4C4", "space_group": "I4/m", "property": "plasma frequency and Fermi velocity", "method": {"name": "r²SCAN", "program": "The DFT code and BoltzTraP2 26.3.1", "known_error": "In our tests on 28 metals, its plasma frequencies missed the measured ones by 13% in the median and were mostly too high, most of all in the magnets Fe and FeSn, at 1.7 and 2.6 times the measured."}, "notes": ["BoltzTraP2 interpolated the bands from 282 irreducible k-points. The sums over the Fermi surface are at 300 K, without spin–orbit coupling. The plasma frequency is Drude's, unscreened. All electrons are taken to have one mean free path λ, which isn't calculated. Correlations that make electrons heavier are left out."], "values": {"plasma_frequency_eV": 3.34, "rms_fermi_velocity_1e5_m_per_s": 5.13, "resistivity_times_mean_free_path_1e-16_ohm_m2": 23.5, "lowest_plasma_frequency_eV": 3.33, "highest_plasma_frequency_eV": 3.35, "resistivity_times_mean_free_path_along_best_axis_1e-16_ohm_m2": 22.3, "resistivity_times_mean_free_path_along_worst_axis_1e-16_ohm_m2": 24.2}, "structure": {"cell": {"a": 7.446, "c": 4.696}, "sites": [["Hf", "2a", 0, 0, 0], ["Zr", "8h", 0.1883, 0.3904, 0], ["C", "8h", 0.0964, 0.705, 0]], "relaxed_in": "r²SCAN", "starting_structure": "a calculated one from the Alexandria database"}, "ground_state": {"method": "r²SCAN", "program": "dft", "energy_above_hull_meV_per_atom": 36, "magnetic_order": "none"}, "notes_on_the_results": {"notes": ["The plasma frequency is 3.35 eV in the ab plane and 3.33 along c, with a root mean square of 3.34.", "The resistivity times λ is 24.2 × 10⁻¹⁶ Ω m² in the ab plane and 22.3 along c, with a harmonic mean of 23.5."]}, "run_times": {"this_property": ["r²SCAN single point with band energies (9 atoms, 360 k-points, bands at 94 k-points): 14 s on 4 vCPUs (AMD EPYC).", "r²SCAN single point with band energies, 2 runs (9 atoms, 360 k-points): 7 s (bands at 282 k-points) and 9 s (bands at 320 k-points) on 16 vCPUs (AMD EPYC).", "BoltzTraP2, band interpolation and Boltzmann transport, 2 runs (9 atoms, 3 bands): 4 s (94 irreducible k-points) and 4 s (282 irreducible k-points) on 4 vCPUs (AMD EPYC).", "Together these used 5.7 vCPU-minutes."]}}